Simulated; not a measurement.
{"formula": "TlAl3S5", "space_group": "C2/m", "property": "relaxed structure and formation energy", "method": {"name": "r²SCAN", "program": "our DFT code", "known_error": "On compounds other than oxides and halides in our tests, it missed measured formation enthalpies by 0.06 eV per atom and volumes by 1.6% on average. Its competing phases and elements may have used any of our builds. Put on one zero, their energies agreed within 0.13 meV per atom in nine of ten, but about one magnetic run in fifty ended in another state."}, "notes": ["A learned potential took the relaxation's first steps, and DFT finished it. No distortion of lower symmetry was looked for, except any that an order of spins or orbitals brings, so the crystal may be unstable against one.", "The values with spin–orbit coupling rest on a further run, with no atom moved. All the others leave it out. In our tests on six compounds, our DFT code and VASP differed by 0.01 eV per atom on average in the coupling's effect on the formation energy.", "The hull is built from a list of measured and predicted phases of these elements, in the same method. Most of those were relaxed by a learned potential and then loosely by DFT, which in a few left the potential's cell as it was.", "Without spin–orbit coupling, which lowers free atoms of Tl, Pb, Bi and Po, the cohesive energy is too high.", "A label such as Al1 counts that element's sites, in the structure's order.", "The formation energy is relative to hcp Tl, fcc Al and orthorhombic S₈.", "Our list of phases has no other structure of this formula, so none was compared.", "The gap in r²SCAN is typically 20 to 30% too narrow, by our tests.", "With spin–orbit coupling a gap in r²SCAN is usually too narrow, so it needn't be nearer the real one than the gap without."], "values": {"formation_energy_eV_per_atom": -1.136, "energy_above_hull_meV_per_atom": 42, "cohesive_energy_eV_per_atom": 4.21, "band_gap_eV": 2.3, "gap_is_direct": false, "least_direct_gap_eV": 2.8, "density_g_per_cm3": 4.19, "volume_Å3_per_atom": 19.61, "magnetic_order": "none", "formation_energy_with_spin_orbit_eV_per_atom": -1.119, "band_gap_with_spin_orbit_eV": 2.07, "least_direct_gap_with_spin_orbit_eV": 2.73, "dimensions_of_bonding": 3, "is_polar": false, "nearest_neighbours_Å": {"Al–S": 2.3, "Tl–S": 3.13}, "neighbours": {"Tl": "8 S at 3.13 to 3.61 Å and 2 Tl at 3.53 Å", "Al1, Al2 and Al3": "6 S at 2.36 to 2.51 Å [AlS₆ octahedron, angles 85 to 96°]", "Al4": "6 S (4 at 2.30 to 2.36 and 2 at 2.75 Å) [AlS₆ octahedron, uneven bonds, angles 80 to 102°]", "S1": "5 Al (1 at 2.43, 2 at 2.45 and 2 at 2.75 Å)", "S2": "3 Al (2 at 2.32 and 1 at 2.47 Å) and 3 Tl (2 at 3.53 and 1 at 3.60 Å)", "S3 and S4": "3 Al at 2.30 to 2.42 Å and 2 Tl at 3.13 to 3.21 Å", "S5": "4 Al (1 at 2.36, 2 at 2.40 and 1 at 2.51 Å) and 1 Tl at 3.61 Å"}, "shortest_distances_of_other_pairs_Å": {"Al–Al": 3.24, "Tl–Al": 3.94}, "lowest_mixture_of_other_formulas": [{"formula": "Tl3Al7S12", "space_group": "P2_1", "share_of_atoms": 0.543, "formation_energy_eV_per_atom": -1.16, "structure_is_from": "the Materials Project"}, {"formula": "Tl3Al13S21", "space_group": "Cm", "share_of_atoms": 0.457, "formation_energy_eV_per_atom": -1.2, "structure_is_from": "the Materials Project"}], "energy_above_that_mixture_meV_per_atom": 42}, "structure": {"cell": {"a": 19.586, "b": 3.529, "c": 11.992, "beta": 121.58}, "sites": [["Tl", "4i", 0.2376, 0, 0.3201], ["Al", "2a", 0, 0, 0], ["Al", "2c", 0, 0, 0.5], ["Al", "4i", 0.3341, 0, 0.1031], ["Al", "4i", 0.4723, 0, 0.7122], ["S", "4i", 0.079, 0, 0.8978], ["S", "4i", 0.0972, 0, 0.4278], ["S", "4i", 0.241, 0, 0.8753], ["S", "4i", 0.4217, 0, 0.8475], ["S", "4i", 0.4299, 0, 0.3465]], "relaxed_in": "r²SCAN", "before_relaxation": {"source": "a guess, made by putting other elements into another crystal's structure, and relaxing or resizing it with learned potentials", "space_group": "C2/m", "cell": {"a": 19.59, "b": 3.528, "c": 11.999, "beta": 121.46}, "sites": [["Tl", "4i", 0.2379, 0, 0.3201], ["Al", "2a", 0, 0, 0], ["Al", "2c", 0, 0, 0.5], ["Al", "4i", 0.3344, 0, 0.1043], ["Al", "4i", 0.4728, 0, 0.7134], ["S", "4i", 0.0786, 0, 0.8971], ["S", "4i", 0.0966, 0, 0.4275], ["S", "4i", 0.2411, 0, 0.8761], ["S", "4i", 0.4218, 0, 0.8483], ["S", "4i", 0.4293, 0, 0.3467]]}}, "notes_on_the_results": {"notes": ["Through its 8 S, Tl shares faces with 2 Tl and 1 Al, edges with 2 Tl and 6 Al, and corners with 10 Al. Through its 6 S, each Al shares faces with 0 to 1 Tl and 0 to 1 Al, edges with 0 to 4 Tl and 4 to 6 Al, and corners with 2 to 4 Tl and 2 to 6 Al (Al–S–Al 129 to 134°).", "The relaxed crystal is itself among the listed phases, one built by analogy with a form of TlIn₃S₅.", "No moments survive from a start with parallel spins.", "The band gap is indirect, from the zone-boundary point k = (0, 0, 0.5) to a point near k = (0.02, 0.47, 0.11). The least direct gap lies at the zone-boundary point k = (0, 0, 0.5). Here k is in the reciprocal axes of the conventional cell."]}, "run_times": {"relaxation_and_ground_state": ["The learned potential PET-MAD, first guess at the structure, which DFT may not use (18 atoms): 10 s on 4 vCPUs (AMD EPYC).", "Our DFT code, r²SCAN single point, 2 runs (18 atoms): 12 s (24 k-points) and 20 s (40 k-points, spin-polarised) on 4 vCPUs (Intel Xeon).", "Our DFT code, r²SCAN relaxation, 2 runs (18 atoms): 11 s (144 k-points, 2 steps) and 13 s (40 k-points, 8 steps) on 16 vCPUs (Intel Xeon).", "Our DFT code, r²SCAN single point with band energies, 2 runs (18 atoms, 40 k-points): 5 s (bands at 32 k-points) and 6 s (bands at 66 k-points) on 16 vCPUs (Intel Xeon).", "Our DFT code, r²SCAN single point with band energies, 2 runs (18 atoms, 40 k-points): 14 s (bands at 15 k-points) and 16 s (bands at 10 k-points) on 4 vCPUs (Intel Xeon).", "Our DFT code, r²SCAN+SOC single point with band energies, 2 runs (18 atoms, 24 k-points): 9 s (bands at 11 k-points) and 22 s (with a search for the band edges over many further k-points) on 16 vCPUs (Intel Xeon).", "Together these used 22 vCPU-minutes."]}}